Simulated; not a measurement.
{"formula": "K2MoI4O14", "space_group": "C2/c", "property": "band gap", "method": {"name": "HSE06, without phonons or spin–orbit coupling, but for the values that name the coupling", "program": "dft"}, "notes": ["HSE06's band edges were sought on its k-mesh, at points where the ground state's bands lie at or near their edges, and where its own levels pointed to a narrower gap. So a place that symmetry doesn't fix is usually taken from those bands, and is only rough.", "The change that spin–orbit coupling makes to the gap is from HSE06 made self-consistent with it.", "Coordinates of k are in the reciprocal axes of the conventional cell."], "structure": {"cell": {"a": 12.906, "b": 6.155, "c": 17.608, "beta": 102.06}, "sites": [["K", "8f", 0.1841, -0.0039, 0.4639], ["Mo", "4e", 0, 0.8903, 0.25], ["I", "8f", 0.036, 0.4266, 0.5913], ["I", "8f", 0.2142, 0.4756, 0.3207], ["O", "8f", 0.0196, 0.1851, 0.8592], ["O", "8f", 0.0548, 0.3299, 0.9981], ["O", "8f", 0.107, 0.0613, 0.26], ["O", "8f", 0.11, 0.3937, 0.7468], ["O", "8f", 0.1369, 0.391, 0.3905], ["O", "8f", 0.1531, 0.2835, 0.5796], ["O", "8f", 0.2232, 0.2097, 0.1294]], "relaxed_in": "r²SCAN", "starting_structure": "a measured one from the Crystallography Open Database"}, "values": {"band_gap_eV": 4.37, "gap_type": "indirect", "valence_top_at": "zone-boundary point k = (1, 0, 0)", "conduction_bottom_at": "near k = (0, 0.5, 0)", "least_direct_gap_eV": 4.45, "least_direct_gap_at": "near k = (0, 0.57, 0)", "band_gap_with_spin_orbit_eV": 4.33, "least_direct_gap_with_spin_orbit_eV": 4.42}, "ground_state": {"method": "r²SCAN", "program": "dft", "energy_above_hull_meV_per_atom": 0, "band_gap_eV": 3.45, "band_gap_with_spin_orbit_eV": 3.42, "magnetic_order": "none"}, "notes_on_the_results": {"on_the_method": {"known_error": "In our tests on 35 oxides of early transition metals to which it gave over 4 eV, HSE06's gap was always wider than the measured one, mostly an edge of absorption, by 1.0 eV on average."}}, "run_times": {"this_property": ["HSE06 single point with band energies, 2 runs (42 atoms, 9 k-points): 39 s (bands at 3 k-points) and 57 s (bands at 8 k-points) on 16 vCPUs (AMD EPYC).", "HSE06+SOC single point with band energies (42 atoms, 9 k-points, bands at 3 k-points): 3.3 min on 32 vCPUs (AMD EPYC).", "Together these used 2.2 vCPU-hours."]}}